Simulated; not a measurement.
{"formula": "Y2Sc3Sn4", "space_group": "P2_1/c", "property": "Bader charges", "method": {"name": "r²SCAN, with Bader's analysis of the density", "program": "our DFT code", "known_error": "In our tests on over 100 crystals, our DFT code's and VASP's mean charges of an element differed by 0.01 e in the median, and by about 0.3 e at most, in perchlorates, where our DFT code's match a calculation with all the electrons."}, "notes": ["Sites are numbered by element in the order of the structure's list, and are given only where an element's atoms differ by 0.05 e or more.", "A Bader charge is not an oxidation state: in a salt it's usually smaller, and in an alloy it also counts how the atoms share the space.", "Our own script averages the atoms' charges, and gives any maximum of the density on a bond between two like atoms of a non-metal or metalloid to those atoms.", "Electrons between the atoms, as in an electride, count as an atom's unless the density has a maximum there.", "The values leave out spin–orbit coupling."], "structure": {"cell": {"a": 7.962, "b": 7.92, "c": 7.702, "beta": 110.94}, "sites": [["Y", "4e", 0.3076, 0.1785, 0.443], ["Sc", "2a", 0, 0, 0], ["Sc", "4e", 0.2514, 0.6621, 0.2602], ["Sn", "4e", 0.0065, 0.1375, 0.6394], ["Sn", "4e", 0.4147, 0.5428, 0.6621]], "relaxed_in": "r²SCAN", "starting_structure": "a calculated one from the Alexandria database"}, "values": {"mean_charges_e": {"Y": 1.59, "Sc": 1.45, "Sn": -1.88}, "charges_of_unlike_sites_e": {"Sn1": -1.84, "Sn2": -1.92}, "mean_basin_volumes_Å3": {"Y": 17.9, "Sc": 12.9, "Sn": 38.0}}, "ground_state": {"method": "r²SCAN", "program": "our DFT code", "energy_above_hull_meV_per_atom": 0, "magnetic_order": "none"}, "run_times": {"this_property": ["Our DFT code, r²SCAN single point with Bader charges (18 atoms, 192 k-points): 29 s on 16 vCPUs (AMD EPYC)."]}}